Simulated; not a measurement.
{"formula": "Ag2HgSnSe3S", "space_group": "Cm", "property": "quasiparticle band gap", "method": {"name": "G₀W₀ from HSE06 with the DFT code's correction for the incomplete basis, without phonons or spin–orbit coupling, but for the values that name the coupling", "program": "The DFT code, with the basis correction from", "known_error": "In our tests on 27 compounds of Ag, G₀W₀ from HSE06 with the basis correction and the self-energy's diagonal alone missed 14 measured band gaps by 0.3 eV on average (by 11% in the median) and by 0.8 at worst, and was too wide in 13 and too narrow in 1. It lay from 0.01 eV above to 1.25 eV above the 13 measured optical gaps, which excitons can lower, and differed from them by 20% in the median. Spin–orbit coupling was included in 1 of those tests."}, "notes": ["For the gap with spin–orbit coupling, each band edge is moved as the coupling moves it in r²SCAN.", "Coordinates of k are in the reciprocal axes of the conventional cell.", "The remaining notes are on the crystal's structure and ground state.", "The ground state's two gaps alone don't show whether spin–orbit coupling has inverted the bands."], "structure": {"cell": {"a": 8.322, "b": 8.426, "c": 7.347, "beta": 124.2}, "sites": [["Ag", "4b", 0, 0.2289, 0], ["Hg", "2a", 0.5324, 0, 0.4838], ["Sn", "2a", 1.0208, 0, 0.4839], ["Se", "2a", 0.6487, 0, 0.2159], ["Se", "4b", 0.1242, 0.2418, 0.7356], ["S", "2a", 0.146, 0, 0.2554]], "relaxed_in": "r²SCAN+rVV10", "starting_structure": "a calculated one from the Open Quantum Materials Database"}, "values": {"band_gap_eV": 0.92, "gap_type": "direct", "valence_top_at": "Γ", "conduction_bottom_at": "Γ", "least_direct_gap_eV": 0.92, "numerical_error_eV": 0.26, "quasiparticle_weight_at_valence_top": 0.74, "quasiparticle_weight_at_conduction_bottom": 0.77, "gap_between_the_same_states_in_HSE06_eV": 0.6, "gap_between_the_same_states_with_bare_exchange_eV": 5.6, "band_gap_with_spin_orbit_eV": 0.89, "gap_type_with_spin_orbit": "indirect, but nearly direct", "valence_top_with_spin_orbit_at": "near k = (0, 0.02, 0.01)", "least_direct_gap_with_spin_orbit_eV": 0.91}, "ground_state": {"method": "r²SCAN+rVV10", "program": "dft", "energy_above_hull_meV_per_atom": 24, "band_gap_eV": 0.12, "band_gap_with_spin_orbit_eV": 0.09, "magnetic_order": "none"}, "notes_on_the_results": {"notes": ["On 72 k-points, with the screening and the empty bands cut off at 100 eV, G₀W₀'s gap is an unconverged 0.64 eV between the final edge states. Extrapolating the mesh, from 32 and 72 points, changes that by +0.06 eV. The DFT code's own correction for the incomplete basis, taken from two further runs on that finer mesh, one without it and one with it and with the program's own choice of bands and screening cutoff, changes it by +0.22 eV. The numerical error is about ±0.26 eV, mostly from the basis. The basis's share of that error isn't measured for this crystal, but is taken as 40% of the correction, and at least 0.25 eV.", "The compact d levels of Ag converge very slowly with the basis in GW, so where they form a band edge, the gap rests on the DFT code's correction for that basis, and may be off by a few tenths of an eV.", "With the coupling, r²SCAN's least direct gap is 0.12 eV. Its bands are taken not to be inverted, since the states on the gap's two sides don't exchange their weights on the elements.", "As is usual, this G₀W₀ takes only the self-energy's diagonal, and linearises the quasiparticle equation. The weights Z are from the runs without the basis correction.", "The DFT code gives the quasiparticle levels and their correction for the basis, and our own scripts extrapolate them in k-points and interpolate them onto a denser mesh of k-points."]}, "run_times": {"this_property": ["G₀W₀@HSE06 quasiparticle energies with their ground state (8 atoms, 32 k-points, 547 bands, 100 eV screening cutoff): 81 s on 16 vCPUs (AMD EPYC).", "G₀W₀@HSE06 quasiparticle energies with their ground state (8 atoms, 72 k-points, 547 bands, 100 eV screening cutoff): 5.2 min on 60 vCPUs (Intel Xeon).", "r²SCAN+rVV10 single point with band energies, 2 runs (8 atoms, 120 k-points): 17 s (bands at 2 k-points) and 20 s (bands at 30 k-points) on 4 vCPUs (AMD EPYC).", "G₀W₀@HSE06 quasiparticle energies without the basis correction, with their ground state (8 atoms, 72 k-points, 547 bands, 100 eV screening cutoff): 13 min on 4 vCPUs (Intel Xeon).", "G₀W₀@HSE06 quasiparticle energies with the basis correction, with their ground state (8 atoms, 72 k-points, 344 bands, 100 eV screening cutoff): 10 min on 4 vCPUs (Intel Xeon).", "r²SCAN single point, 2 runs (8 atoms): 13 s (45 k-points) and 33 s (180 k-points) on 4 vCPUs (AMD EPYC).", "r²SCAN single point with band energies (8 atoms, 120 k-points, bands at 172 k-points): 24 s on 16 vCPUs (AMD EPYC).", "r²SCAN single point with band energies, 3 runs (8 atoms): from 11 s (75 k-points, bands at 8 k-points) to 25 s (120 k-points, bands at 5 k-points) on 4 vCPUs (AMD EPYC), summing to 49 s.", "r²SCAN+SOC single point with band energies, 2 runs (8 atoms, 75 k-points): 22 s (bands at 8 k-points) and 62 s (with a search for the band edges over many further k-points) on 16 vCPUs (AMD EPYC).", "Together these used 7.8 vCPU-hours."]}}